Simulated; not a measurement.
{"formula": "TiCuIn", "space_group": "P6_3/mmc", "property": "relaxed structure and formation energy", "method": {"name": "r²SCAN", "program": "dft", "known_error": "On alloys and other crystals with few anions or none in our tests, it missed measured formation enthalpies by 0.05 eV per atom and volumes by 1.5% on average. Its competing phases and elements may have used any of our builds. Put on one zero, their energies agreed within 0.13 meV per atom in nine of ten, but about one magnetic run in fifty ended in another state."}, "notes": ["A learned potential took the relaxation's first steps, and DFT finished it. No distortion of lower symmetry was looked for, except any that an order of spins or orbitals brings, so the crystal may be unstable against one.", "The hull is built from a list of measured and predicted phases of these elements, in the same method. Most of those were relaxed by a learned potential and then loosely by DFT, which in a few left the potential's cell as it was.", "In our tests the cohesive energies of 22 transition metals missed by 0.4 eV per atom on average, and a compound carries its elements' errors in proportion.", "The states at the Fermi level are averaged over about 0.1 eV.", "The formation energy is relative to ω-Ti (lower in r²SCAN than its usual form), fcc Cu and tetragonal In.", "r²SCAN can give a metal moments that are too large, or that the real one lacks, and can choose the wrong order."], "structure": {"cell": {"a": 4.439, "c": 5.863}, "sites": [["Ti", "2a", 0, 0, 0], ["Cu", "2c", "1/3", "2/3", 0.25], ["In", "2d", "1/3", "2/3", 0.75]], "relaxed_in": "r²SCAN", "before_relaxation": {"source": "a calculated one from the Alexandria database", "space_group": "P6_3/mmc", "cell": {"a": 4.492, "c": 5.816}, "sites": [["Ti", "2a", 0, 0, 0], ["Cu", "2c", "1/3", "2/3", 0.25], ["In", "2d", "1/3", "2/3", 0.75]]}}, "values": {"formation_energy_eV_per_atom": -0.155, "energy_above_hull_meV_per_atom": 58, "cohesive_energy_eV_per_atom": 3.81, "band_gap_eV": 0.0, "states_at_fermi_level_per_eV_per_atom": 0.71, "unenhanced_sommerfeld_coefficient_mJ_per_K2_per_mol_of_atoms": 1.68, "density_g_per_cm3": 7.51, "volume_Å3_per_atom": 16.68, "magnetic_order": "antiferromagnetic", "kind_of_order_is_decided_in_this_method": true, "net_moment_μB_per_formula_unit": 0.0, "dimensions_of_bonding": 3, "is_polar": false, "nearest_neighbours_Å": {"Cu–In": 2.56, "Ti–Ti": 2.93}, "neighbours": {"Ti": "2 Ti at 2.93 Å, 6 Cu at 2.95 Å and 6 In at 2.95 Å", "Cu": "5 In (3 at 2.56 and 2 at 2.93 Å) and 6 Ti at 2.95 Å", "In": "5 Cu (3 at 2.56 and 2 at 2.93 Å) and 6 Ti at 2.95 Å"}, "shortest_distances_of_other_pairs_Å": {"Cu–Cu": 3.89, "In–In": 3.89}, "lowest_mixture_of_other_formulas": [{"formula": "Ti2Cu2In", "space_group": "P4_2/mnm", "share_of_atoms": 0.625, "formation_energy_eV_per_atom": -0.223, "structure_is_by_analogy": true}, {"formula": "Ti2In5", "space_group": "P4/mbm", "share_of_atoms": 0.292, "formation_energy_eV_per_atom": -0.251, "structure_is_from": "the Materials Project"}, {"formula": "Cu", "share_of_atoms": 0.083}], "energy_above_that_mixture_meV_per_atom": 58}, "notes_on_the_results": {"notes": ["Another structure of this formula, one from OQMD in space group Cmcm, lies 15 meV per atom below the crystal. That structure has a formation energy of −0.169 eV per atom and 16.3 Å³ per atom, and is listed with 6 atoms in its primitive cell. On its own mesh of k-points, that structure's gap is zero in r²SCAN."]}, "run_times": {"relaxation_and_ground_state": ["The learned potential PET-MAD, first guess at the structure, which DFT may not use (6 atoms): 11 s on 4 vCPUs (Intel Xeon).", "r²SCAN single point, 9 runs (6 atoms): from 5 s (100 k-points, spin-polarised) to 20 s (1,296 k-points, spin-polarised) on 4 vCPUs, summing to 1.9 min.", "r²SCAN single point, 5 runs (12 atoms, spin-polarised): from 10 s (350 k-points, light settings) to 48 s (432 k-points, light settings) on 16 vCPUs, summing to 1.9 min.", "r²SCAN relaxation, 3 runs (spin-polarised): from 11 s (6 atoms, 567 k-points, 5 steps) to 44 s (12 atoms, 648 k-points, 4 steps) on 16 vCPUs (Intel Xeon), summing to 70 s.", "r²SCAN single point (12 atoms, 324 k-points, spin-polarised, light settings): 2.1 min on 4 vCPUs (Intel Xeon).", "r²SCAN single point with band energies (12 atoms, 648 k-points, bands at 180 k-points, spin-polarised): 49 s on 16 vCPUs (Intel Xeon).", "Together these used 78 vCPU-minutes."]}}